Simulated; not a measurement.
{"material": "amorphous Si₀.₈Ge₀.₂O₂ on GaN", "family": "amorphous insulators on GaN and silicon carbide", "design": {"channel": "GaN", "host": "Si", "guest": "Ge", "share": 0.2, "nitrogen": 0}, "what": "one periodic stack of amorphous Si₀.₈Ge₀.₂O₂ and GaN(0001), with two interfaces", "formula": "Ga120Ge8H18N120O89Si32", "method": "Quenched from the melt with the learned potential PET-MAD, and partly relaxed in r²SCAN with the channel's inner planes held. The barriers use this stack's line-up, HSE06 edges for the channel, and dielectric-dependent PBE0 edges for the vibrating glass. The channel is two mirrored halves, whose backs are capped with hydrogen and face each other across a gap.", "check_against_measurements": {"summary": "Barriers for holes were compared with 18 photoemission values from three groups, mostly of simple oxides on GaN. A change of insulator within one group's values was 0.63 eV off, against 1.03 eV for predicting no change, but among the metal oxides alone it was hardly better than predicting no change. Barriers for electrons failed the same check (1.6 eV off, no better than no change), and oxynitrides, the interface's own dipole and the other properties are unchecked.", "properties": {"barrier for holes": {"bar": "missed, with an error in a change of 0.63 eV, where 0.5 was allowed and predicting no change gives 1.03", "least_change_taken_as_resolved": "0.65 eV"}}, "failed": {"barrier for electrons": "an error in a change of 1.63 eV, against a bar of 0.50 and 1.60 for predicting no change"}}, "known_limit": "Against 12 measured cases on GaN and SiC, ten of this method's conduction edges were within about 0.8 eV, as often high as low. MgO's was about 3 eV too low, and that of an oxide of Al and Ti 1.5 eV too high. So a change in the barrier for electrons between insulators was no better than predicting none.", "caveats": ["By our own rule, a cell is partly crystallised if its cations' strongest Bragg peak is over half a perfect crystal's. Glassy ones have 0.15 to 0.4 of it, and some lie between.", "The hybrid's gaps of these glasses can miss those of real films by about 2 eV either way. Silica's is 9.9 eV against a measured 8.9 (Afanas'ev and Stesmans, 2000), and MgO's barriers on GaN are 2.3 eV for holes and 0.1 for electrons, against a measured 1.2 and 2.8 (Supardan and colleagues, 2019)."], "against_photoemission": "This very pair wasn't compared. In the check's SiO₂ on GaN, the barrier for holes is within 0.1 eV of the median of 2 series of measurements (whose values span 1.2 eV). This design may miss by another amount.", "quench_ps": 13.8, "partly_crystallised": false, "strongest_bragg_peak_of_the_cations": 0.27, "barriers_ev": {"electrons": 3.278, "holes": 2.456}, "r2scan_gap_at_one_k_point_ev": 2.417, "largest_force_left_ev_angstrom": 0.083, "structure_from_learned_potential": {"lattice_angstrom": [[9.567, 5.524, 0.0], [-9.567, 5.524, 0.0], [0.0, 0.0, 46.703]], "sites_fractional": [["Ga", 0.9981, 0.5016, 0.6024], ["Ga", 0.1753, 0.8334, 0.6016], ["Ga", 0.0061, 0.008, 0.5979], ["Ga", 0.1668, 0.3389, 0.5974], ["Ga", 0.3314, 0.6775, 0.5998], ["Ga", 0.3357, 0.1727, 0.6018], ["Ga", 0.4963, 0.5038, 0.6043], ["Ga", 0.6672, 0.8363, 0.5945], ["Ga", 0.5117, 0.0096, 0.5994], ["Ga", 0.6599, 0.3331, 0.602], ["Ga", 0.8371, 0.6769, 0.6017], ["Ga", 0.8359, 0.1758, 0.6019], ["N", 0.1604, 0.666, 0.5859], ["N", 0.338, 0.0039, 0.589], ["N", 0.1699, 0.1707, 0.5848], ["N", 0.3363, 0.5114, 0.5878], ["N", 0.5024, 0.8367, 0.5849], ["N", 0.4973, 0.3405, 0.5875], ["N", 0.6656, 0.6675, 0.5875], ["N", 0.8352, 0.0053, 0.5877], ["N", 0.673, 0.1759, 0.5859], ["N", 0.829, 0.5039, 0.5895], ["N", 0.0098, 0.8393, 0.5874], ["N", 0.9999, 0.34, 0.5861], ["Ga", 0.1651, 0.666, 0.5448], ["Ga", 0.3333, 0.0005, 0.5459], ["Ga", 0.1681, 0.1674, 0.5441], ["Ga", 0.3351, 0.5022, 0.5457], ["Ga", 0.4989, 0.8332, 0.5438], ["Ga", 0.4996, 0.3345, 0.5459], ["Ga", 0.6659, 0.6644, 0.5451], ["Ga", 0.8346, 0.0025, 0.5446], ["Ga", 0.668, 0.1685, 0.545], ["Ga", 0.8326, 0.4998, 0.5465], ["Ga", 0.0018, 0.8334, 0.5453], ["Ga", 0.9997, 0.3348, 0.545], ["N", 0.0, 0.5, 0.5314], ["N", 0.1667, 0.8333, 0.5314], ["N", 0.0, 0.0, 0.5314], ["N", 0.1667, 0.3333, 0.5314], ["N", 0.3333, 0.6667, 0.5314], ["N", 0.3333, 0.1667, 0.5314], ["N", 0.5, 0.5, 0.5314], ["N", 0.6667, 0.8333, 0.5314], ["N", 0.5, 0.0, 0.5314], ["N", 0.6667, 0.3333, 0.5314], ["N", 0.8333, 0.6667, 0.5314], ["N", 0.8333, 0.1667, 0.5314], ["Ga", 0.0, 0.5, 0.4895], ["Ga", 0.1667, 0.8333, 0.4895], ["Ga", 0.0, 0.0, 0.4895], ["Ga", 0.1667, 0.3333, 0.4895], ["Ga", 0.3333, 0.6667, 0.4895], ["Ga", 0.3333, 0.1667, 0.4895], ["Ga", 0.5, 0.5, 0.4895], ["Ga", 0.6667, 0.8333, 0.4895], ["Ga", 0.5, 0.0, 0.4895], ["Ga", 0.6667, 0.3333, 0.4895], ["Ga", 0.8333, 0.6667, 0.4895], ["Ga", 0.8333, 0.1667, 0.4895], ["N", 0.1667, 0.6667, 0.4758], ["N", 0.3333, 1.0, 0.4758], ["N", 0.1667, 0.1667, 0.4758], ["N", 0.3333, 0.5, 0.4758], ["N", 0.5, 0.8333, 0.4758], ["N", 0.5, 0.3333, 0.4758], ["N", 0.6667, 0.6667, 0.4758], ["N", 0.8333, 1.0, 0.4758], ["N", 0.6667, 0.1667, 0.4758], ["N", 0.8333, 0.5, 0.4758], ["N", 0.0, 0.8333, 0.4758], ["N", 1.0, 0.3333, 0.4758], ["Ga", 0.1667, 0.6667, 0.4339], ["Ga", 0.3333, 1.0, 0.4339], ["Ga", 0.1667, 0.1667, 0.4339], ["Ga", 0.3333, 0.5, 0.4339], ["Ga", 0.5, 0.8333, 0.4339], ["Ga", 0.5, 0.3333, 0.4339], ["Ga", 0.6667, 0.6667, 0.4339], ["Ga", 0.8333, 1.0, 0.4339], ["Ga", 0.6667, 0.1667, 0.4339], ["Ga", 0.8333, 0.5, 0.4339], ["Ga", 0.0, 0.8333, 0.4339], ["Ga", 1.0, 0.3333, 0.4339], ["N", 0.0, 0.5, 0.4202], ["N", 0.1667, 0.8333, 0.4202], ["N", 0.0, 0.0, 0.4202], ["N", 0.1667, 0.3333, 0.4202], ["N", 0.3333, 0.6667, 0.4202], ["N", 0.3333, 0.1667, 0.4202], ["N", 0.5, 0.5, 0.4202], ["N", 0.6667, 0.8333, 0.4202], ["N", 0.5, 0.0, 0.4202], ["N", 0.6667, 0.3333, 0.4202], ["N", 0.8333, 0.6667, 0.4202], ["N", 0.8333, 0.1667, 0.4202], ["Ga", 0.0, 0.5, 0.3783], ["Ga", 0.1667, 0.8333, 0.3783], ["Ga", 0.0, 0.0, 0.3783], ["Ga", 0.1667, 0.3333, 0.3783], ["Ga", 0.3333, 0.6667, 0.3783], ["Ga", 0.3333, 0.1667, 0.3783], ["Ga", 0.5, 0.5, 0.3783], ["Ga", 0.6667, 0.8333, 0.3783], ["Ga", 0.5, 0.0, 0.3783], ["Ga", 0.6667, 0.3333, 0.3783], ["Ga", 0.8333, 0.6667, 0.3783], ["Ga", 0.8333, 0.1667, 0.3783], ["N", 0.1667, 0.6667, 0.3646], ["N", 0.3333, 1.0, 0.3646], ["N", 0.1667, 0.1667, 0.3646], ["N", 0.3333, 0.5, 0.3646], ["N", 0.5, 0.8333, 0.3646], ["N", 0.5, 0.3333, 0.3646], ["N", 0.6667, 0.6667, 0.3646], ["N", 0.8333, 1.0, 0.3646], ["N", 0.6667, 0.1667, 0.3646], ["N", 0.8333, 0.5, 0.3646], ["N", 0.0, 0.8333, 0.3646], ["N", 1.0, 0.3333, 0.3646], ["H", 0.3333, 1.0, 0.3428], ["H", 0.1667, 0.1667, 0.3428], ["H", 0.3333, 0.5, 0.3428], ["H", 0.5, 0.8333, 0.3428], ["H", 0.6667, 0.6667, 0.3428], ["H", 0.6667, 0.1667, 0.3428], ["H", 0.8333, 0.5, 0.3428], ["H", 0.0, 0.8333, 0.3428], ["H", 1.0, 0.3333, 0.3428], ["Ga", 0.0092, 0.5039, 0.0019], ["Ga", 0.1656, 0.8299, 0.9949], ["Ga", 0.0033, 0.9982, 0.0008], ["Ga", 0.1741, 0.3327, 0.0025], ["Ga", 0.3392, 0.667, 0.0052], ["Ga", 0.3379, 0.168, 0.9994], ["Ga", 0.5067, 0.5014, 0.9983], ["Ga", 0.6731, 0.8376, 0.9997], ["Ga", 0.503, 0.9928, 0.9972], ["Ga", 0.6826, 0.3336, 0.9998], ["Ga", 0.8322, 0.6645, 0.9992], ["Ga", 0.831, 0.1709, 0.0036], ["N", 0.1697, 0.6705, 0.0145], ["N", 0.3346, 0.9963, 0.0102], ["N", 0.1703, 0.166, 0.0146], ["N", 0.3391, 0.4966, 0.0155], ["N", 0.5066, 0.8347, 0.0148], ["N", 0.5125, 0.3346, 0.0122], ["N", 0.6681, 0.6688, 0.0133], ["N", 0.8406, 0.007, 0.014], ["N", 0.6615, 0.1598, 0.0148], ["N", 0.8416, 0.5025, 0.014], ["N", 0.0008, 0.8277, 0.0131], ["N", 0.0049, 0.3332, 0.0135], ["Ga", 0.1664, 0.6684, 0.0559], ["Ga", 0.3331, 0.9985, 0.0538], ["Ga", 0.1672, 0.1661, 0.0559], ["Ga", 0.3349, 0.4992, 0.0565], ["Ga", 0.5021, 0.8351, 0.056], ["Ga", 0.5019, 0.3339, 0.0546], ["Ga", 0.6664, 0.6667, 0.0551], ["Ga", 0.8344, 0.0001, 0.0559], ["Ga", 0.6645, 0.1653, 0.0561], ["Ga", 0.8339, 0.5007, 0.0557], ["Ga", 0.0005, 0.8314, 0.0548], ["Ga", 0.001, 0.3336, 0.0562], ["N", 0.0, 0.5, 0.0693], ["N", 0.1667, 0.8333, 0.0693], ["N", 0.0, 0.0, 0.0693], ["N", 0.1667, 0.3333, 0.0693], ["N", 0.3333, 0.6667, 0.0693], ["N", 0.3333, 0.1667, 0.0693], ["N", 0.5, 0.5, 0.0693], ["N", 0.6667, 0.8333, 0.0693], ["N", 0.5, 0.0, 0.0693], ["N", 0.6667, 0.3333, 0.0693], ["N", 0.8333, 0.6667, 0.0693], ["N", 0.8333, 0.1667, 0.0693], ["Ga", 0.0, 0.5, 0.1112], ["Ga", 0.1667, 0.8333, 0.1112], ["Ga", 0.0, 0.0, 0.1112], ["Ga", 0.1667, 0.3333, 0.1112], ["Ga", 0.3333, 0.6667, 0.1112], ["Ga", 0.3333, 0.1667, 0.1112], ["Ga", 0.5, 0.5, 0.1112], ["Ga", 0.6667, 0.8333, 0.1112], ["Ga", 0.5, 0.0, 0.1112], ["Ga", 0.6667, 0.3333, 0.1112], ["Ga", 0.8333, 0.6667, 0.1112], ["Ga", 0.8333, 0.1667, 0.1112], ["N", 0.1667, 0.6667, 0.1249], ["N", 0.3333, 1.0, 0.1249], ["N", 0.1667, 0.1667, 0.1249], ["N", 0.3333, 0.5, 0.1249], ["N", 0.5, 0.8333, 0.1249], ["N", 0.5, 0.3333, 0.1249], ["N", 0.6667, 0.6667, 0.1249], ["N", 0.8333, 1.0, 0.1249], ["N", 0.6667, 0.1667, 0.1249], ["N", 0.8333, 0.5, 0.1249], ["N", 0.0, 0.8333, 0.1249], ["N", 1.0, 0.3333, 0.1249], ["Ga", 0.1667, 0.6667, 0.1668], ["Ga", 0.3333, 1.0, 0.1668], ["Ga", 0.1667, 0.1667, 0.1668], ["Ga", 0.3333, 0.5, 0.1668], ["Ga", 0.5, 0.8333, 0.1668], ["Ga", 0.5, 0.3333, 0.1668], ["Ga", 0.6667, 0.6667, 0.1668], ["Ga", 0.8333, 1.0, 0.1668], ["Ga", 0.6667, 0.1667, 0.1668], ["Ga", 0.8333, 0.5, 0.1668], ["Ga", 0.0, 0.8333, 0.1668], ["Ga", 1.0, 0.3333, 0.1668], ["N", 0.0, 0.5, 0.1805], ["N", 0.1667, 0.8333, 0.1805], ["N", 0.0, 0.0, 0.1805], ["N", 0.1667, 0.3333, 0.1805], ["N", 0.3333, 0.6667, 0.1805], ["N", 0.3333, 0.1667, 0.1805], ["N", 0.5, 0.5, 0.1805], ["N", 0.6667, 0.8333, 0.1805], ["N", 0.5, 0.0, 0.1805], ["N", 0.6667, 0.3333, 0.1805], ["N", 0.8333, 0.6667, 0.1805], ["N", 0.8333, 0.1667, 0.1805], ["Ga", 0.0, 0.5, 0.2224], ["Ga", 0.1667, 0.8333, 0.2224], ["Ga", 0.0, 0.0, 0.2224], ["Ga", 0.1667, 0.3333, 0.2224], ["Ga", 0.3333, 0.6667, 0.2224], ["Ga", 0.3333, 0.1667, 0.2224], ["Ga", 0.5, 0.5, 0.2224], ["Ga", 0.6667, 0.8333, 0.2224], ["Ga", 0.5, 0.0, 0.2224], ["Ga", 0.6667, 0.3333, 0.2224], ["Ga", 0.8333, 0.6667, 0.2224], ["Ga", 0.8333, 0.1667, 0.2224], ["N", 0.1667, 0.6667, 0.2361], ["N", 0.3333, 1.0, 0.2361], ["N", 0.1667, 0.1667, 0.2361], ["N", 0.3333, 0.5, 0.2361], ["N", 0.5, 0.8333, 0.2361], ["N", 0.5, 0.3333, 0.2361], ["N", 0.6667, 0.6667, 0.2361], ["N", 0.8333, 1.0, 0.2361], ["N", 0.6667, 0.1667, 0.2361], ["N", 0.8333, 0.5, 0.2361], ["N", 0.0, 0.8333, 0.2361], ["N", 1.0, 0.3333, 0.2361], ["H", 0.3333, 1.0, 0.258], ["H", 0.1667, 0.1667, 0.258], ["H", 0.3333, 0.5, 0.258], ["H", 0.5, 0.8333, 0.258], ["H", 0.6667, 0.6667, 0.258], ["H", 0.6667, 0.1667, 0.258], ["H", 0.8333, 0.5, 0.258], ["H", 0.0, 0.8333, 0.258], ["H", 1.0, 0.3333, 0.258], ["Si", 0.9127, 0.4631, 0.7854], ["O", 0.8435, 0.2962, 0.7865], ["Ge", 0.0181, 0.9477, 0.9286], ["O", 0.0241, 0.2764, 0.8242], ["O", 0.9389, 0.8919, 0.6874], ["Si", 0.4385, 0.8786, 0.6541], ["O", 0.7575, 0.9833, 0.6706], ["Si", 0.844, 0.5823, 0.8355], ["O", 0.9176, 0.7126, 0.7262], ["O", 0.3476, 0.842, 0.9104], ["O", 0.722, 0.0352, 0.9168], ["Si", 0.109, 0.3125, 0.698], ["O", 0.3226, 0.6881, 0.794], ["O", 0.1689, 0.9642, 0.9118], ["O", 0.7642, 0.1035, 0.8246], ["Si", 0.076, 0.5888, 0.8669], ["O", 0.6473, 0.7299, 0.8674], ["O", 0.1791, 0.7109, 0.6875], ["O", 0.1714, 0.3155, 0.635], ["O", 0.0065, 0.9442, 0.7965], ["O", 0.9779, 0.0691, 0.9148], ["O", 0.6651, 0.7083, 0.6809], ["Si", 0.4732, 0.0373, 0.7598], ["O", 0.1944, 0.3667, 0.7279], ["Si", 0.2116, 0.52, 0.9503], ["O", 0.1652, 0.9247, 0.7083], ["O", 0.9167, 0.1086, 0.7786], ["O", 0.8239, 0.5198, 0.8032], ["Si", 0.0544, 0.3013, 0.8583], ["O", 0.1632, 0.2114, 0.6838], ["Si", 0.8692, 0.5476, 0.7258], ["Si", 0.4419, 0.6451, 0.7897], ["Si", 0.3768, 0.1361, 0.8383], ["O", 0.5891, 0.2625, 0.6373], ["O", 0.1116, 0.858, 0.6525], ["O", 0.9954, 0.976, 0.7411], ["Si", 0.804, 0.6094, 0.9295], ["O", 0.4735, 0.4769, 0.9596], ["O", 0.0275, 0.0339, 0.6394], ["Si", 0.3323, 0.3191, 0.88], ["O", 0.5837, 0.1868, 0.7457], ["O", 0.4481, 0.9084, 0.7398], ["O", 0.8569, 0.4927, 0.9256], ["O", 0.0973, 0.4554, 0.8695], ["Ge", 0.8164, 0.1636, 0.6726], ["Si", 0.518, 0.7295, 0.8505], ["O", 0.1795, 0.188, 0.7731], ["O", 0.325, 0.6512, 0.9671], ["O", 0.5665, 0.9926, 0.6352], ["O", 0.5045, 0.248, 0.6966], ["O", 0.3231, 0.1993, 0.9619], ["O", 0.1425, 0.4504, 0.6795], ["O", 0.4595, 0.4723, 0.873], ["O", 0.7148, 0.2369, 0.6824], ["O", 0.5607, 0.7768, 0.7714], ["Ge", 0.5863, 0.0311, 0.8241], ["O", 0.3155, 0.7684, 0.6324], ["O", 0.5406, 0.9842, 0.9594], ["O", 0.2267, 0.9934, 0.8357], ["O", 0.3706, 0.9574, 0.6719], ["Si", 0.6257, 0.5763, 0.8752], ["O", 0.7879, 0.308, 0.9691], ["O", 0.6684, 0.4719, 0.6714], ["Ge", 0.3712, 0.4912, 0.7321], ["O", 0.538, 0.876, 0.8406], ["Si", 0.0238, 0.0532, 0.7719], ["Si", 0.3406, 0.3381, 0.9478], ["O", 0.403, 0.2373, 0.8103], ["O", 0.0417, 0.9831, 0.9643], ["O", 0.9453, 0.7514, 0.8366], ["Si", 0.2094, 0.8656, 0.681], ["O", 0.4414, 0.3179, 0.7476], ["O", 0.5095, 0.112, 0.8421], ["O", 0.9284, 0.2859, 0.9252], ["O", 0.3754, 0.2097, 0.8678], ["O", 0.9184, 0.5017, 0.6975], ["O", 0.3965, 0.5045, 0.7705], ["O", 0.9404, 0.2187, 0.7006], ["O", 0.1479, 0.7862, 0.7939], ["O", 0.9164, 0.5173, 0.8554], ["O", 0.4933, 0.5234, 0.643], ["O", 0.7014, 0.4518, 0.7298], ["O", 0.2044, 0.368, 0.9597], ["Si", 0.3817, 0.7158, 0.9062], ["O", 0.3304, 0.0432, 0.7654], ["Si", 0.0039, 0.8755, 0.7175], ["O", 0.5331, 0.014, 0.7891], ["O", 0.2999, 0.164, 0.6402], ["Si", 0.8902, 0.1971, 0.8031], ["Ge", 0.0856, 0.8708, 0.816], ["O", 0.4919, 0.7987, 0.6746], ["Si", 0.5143, 0.8062, 0.7401], ["O", 0.695, 0.5351, 0.8494], ["Ge", 0.1844, 0.8172, 0.9197], ["Si", 0.8937, 0.3896, 0.9428], ["Si", 0.5594, 0.3015, 0.7289], ["Si", 0.9718, 0.8767, 0.6548], ["O", 0.6771, 0.5593, 0.9066], ["O", 0.2556, 0.5612, 0.9177], ["O", 0.9089, 0.7698, 0.9201], ["O", 0.461, 0.4767, 0.7016], ["Si", 0.6206, 0.3033, 0.6705], ["O", 0.7702, 0.602, 0.9631], ["O", 0.8466, 0.7617, 0.6363], ["O", 0.0898, 0.6745, 0.8958], ["O", 0.3947, 0.6592, 0.7269], ["O", 0.0022, 0.5462, 0.64], ["O", 0.6537, 0.874, 0.7206], ["Si", 0.6213, 0.9207, 0.9409], ["Ge", 0.3411, 0.2021, 0.7752], ["Si", 0.5684, 0.5425, 0.6739], ["O", 0.3146, 0.3133, 0.9143], ["O", 0.5275, 0.7763, 0.923], ["Si", 0.6464, 0.8414, 0.6866], ["O", 0.9153, 0.1865, 0.8751], ["O", 0.3918, 0.677, 0.8735], ["Si", 0.1844, 0.6735, 0.8079], ["O", 0.7155, 0.8865, 0.9624], ["O", 0.9394, 0.5192, 0.7532], ["O", 0.1454, 0.7799, 0.9564], ["O", 0.1847, 0.693, 0.8424], ["O", 0.1879, 0.2836, 0.8649], ["Ge", 0.0592, 0.5461, 0.6744], ["O", 0.0622, 0.5187, 0.8003], ["Si", 0.1771, 0.1908, 0.6502], ["O", 0.4887, 0.6322, 0.8218], ["O", 0.8811, 0.2254, 0.6388], ["O", 0.0502, 0.4877, 0.9599], ["Si", 0.8824, 0.1383, 0.9081]]}, "structure_after_r2scan": {"lattice_angstrom": [[9.567, 5.524, 0.0], [-9.567, 5.524, 0.0], [0.0, 0.0, 46.703]], "sites_fractional": [["Ga", 0.9958, 0.5001, 0.6024], ["Ga", 0.1782, 0.8309, 0.6015], ["Ga", 0.0054, 0.0056, 0.5984], ["Ga", 0.1659, 0.3376, 0.5978], ["Ga", 0.3285, 0.6769, 0.5998], ["Ga", 0.3341, 0.1715, 0.6023], ["Ga", 0.4948, 0.5027, 0.6042], ["Ga", 0.6675, 0.8346, 0.5953], ["Ga", 0.5099, 0.0099, 0.5997], ["Ga", 0.6583, 0.3322, 0.602], ["Ga", 0.8365, 0.6759, 0.602], ["Ga", 0.8353, 0.1747, 0.6019], ["N", 0.1581, 0.6624, 0.5853], ["N", 0.3372, 0.0044, 0.5884], ["N", 0.1683, 0.1694, 0.585], ["N", 0.3346, 0.5107, 0.588], ["N", 0.5022, 0.8364, 0.5859], ["N", 0.4952, 0.3392, 0.5875], ["N", 0.6648, 0.6659, 0.5874], ["N", 0.8349, 0.004, 0.5878], ["N", 0.672, 0.1749, 0.5861], ["N", 0.8275, 0.5029, 0.5893], ["N", 0.0105, 0.838, 0.5879], ["N", 0.9989, 0.3387, 0.5864], ["Ga", 0.1646, 0.6655, 0.5446], ["Ga", 0.3332, 0.001, 0.5459], ["Ga", 0.1679, 0.1672, 0.5444], ["Ga", 0.3346, 0.502, 0.5458], ["Ga", 0.4991, 0.8334, 0.5443], ["Ga", 0.499, 0.3342, 0.546], ["Ga", 0.6657, 0.6643, 0.5452], ["Ga", 0.8345, 0.0023, 0.5448], ["Ga", 0.6679, 0.1684, 0.5451], ["Ga", 0.8323, 0.4997, 0.5465], ["Ga", 0.002, 0.8333, 0.5456], ["Ga", 0.9997, 0.3348, 0.5452], ["N", 0.0, 0.5, 0.5314], ["N", 0.1667, 0.8333, 0.5314], ["N", 0.0, 0.0, 0.5314], ["N", 0.1667, 0.3333, 0.5314], ["N", 0.3333, 0.6667, 0.5314], ["N", 0.3333, 0.1667, 0.5314], ["N", 0.5, 0.5, 0.5314], ["N", 0.6667, 0.8333, 0.5314], ["N", 0.5, 0.0, 0.5314], ["N", 0.6667, 0.3333, 0.5314], ["N", 0.8333, 0.6667, 0.5314], ["N", 0.8333, 0.1667, 0.5314], ["Ga", 0.0, 0.5, 0.4895], ["Ga", 0.1667, 0.8333, 0.4895], ["Ga", 0.0, 0.0, 0.4895], ["Ga", 0.1667, 0.3333, 0.4895], ["Ga", 0.3333, 0.6667, 0.4895], ["Ga", 0.3333, 0.1667, 0.4895], ["Ga", 0.5, 0.5, 0.4895], ["Ga", 0.6667, 0.8333, 0.4895], ["Ga", 0.5, 0.0, 0.4895], ["Ga", 0.6667, 0.3333, 0.4895], ["Ga", 0.8333, 0.6667, 0.4895], ["Ga", 0.8333, 0.1667, 0.4895], ["N", 0.1667, 0.6667, 0.4758], ["N", 0.3333, 1.0, 0.4758], ["N", 0.1667, 0.1667, 0.4758], ["N", 0.3333, 0.5, 0.4758], ["N", 0.5, 0.8333, 0.4758], ["N", 0.5, 0.3333, 0.4758], ["N", 0.6667, 0.6667, 0.4758], ["N", 0.8333, 1.0, 0.4758], ["N", 0.6667, 0.1667, 0.4758], ["N", 0.8333, 0.5, 0.4758], ["N", 0.0, 0.8333, 0.4758], ["N", 1.0, 0.3333, 0.4758], ["Ga", 0.1667, 0.6667, 0.4339], ["Ga", 0.3333, 1.0, 0.4339], ["Ga", 0.1667, 0.1667, 0.4339], ["Ga", 0.3333, 0.5, 0.4339], ["Ga", 0.5, 0.8333, 0.4339], ["Ga", 0.5, 0.3333, 0.4339], ["Ga", 0.6667, 0.6667, 0.4339], ["Ga", 0.8333, 1.0, 0.4339], ["Ga", 0.6667, 0.1667, 0.4339], ["Ga", 0.8333, 0.5, 0.4339], ["Ga", 0.0, 0.8333, 0.4339], ["Ga", 1.0, 0.3333, 0.4339], ["N", 0.0, 0.5, 0.4202], ["N", 0.1667, 0.8333, 0.4202], ["N", 0.0, 0.0, 0.4202], ["N", 0.1667, 0.3333, 0.4202], ["N", 0.3333, 0.6667, 0.4202], ["N", 0.3333, 0.1667, 0.4202], ["N", 0.5, 0.5, 0.4202], ["N", 0.6667, 0.8333, 0.4202], ["N", 0.5, 0.0, 0.4202], ["N", 0.6667, 0.3333, 0.4202], ["N", 0.8333, 0.6667, 0.4202], ["N", 0.8333, 0.1667, 0.4202], ["Ga", 0.0, 0.5, 0.3783], ["Ga", 0.1667, 0.8333, 0.3783], ["Ga", 0.0, 0.0, 0.3783], ["Ga", 0.1667, 0.3333, 0.3783], ["Ga", 0.3333, 0.6667, 0.3783], ["Ga", 0.3333, 0.1667, 0.3783], ["Ga", 0.5, 0.5, 0.3783], ["Ga", 0.6667, 0.8333, 0.3783], ["Ga", 0.5, 0.0, 0.3783], ["Ga", 0.6667, 0.3333, 0.3783], ["Ga", 0.8333, 0.6667, 0.3783], ["Ga", 0.8333, 0.1667, 0.3783], ["N", 0.1667, 0.6667, 0.3646], ["N", 0.3333, 1.0, 0.3646], ["N", 0.1667, 0.1667, 0.3646], ["N", 0.3333, 0.5, 0.3646], ["N", 0.5, 0.8333, 0.3646], ["N", 0.5, 0.3333, 0.3646], ["N", 0.6667, 0.6667, 0.3646], ["N", 0.8333, 1.0, 0.3646], ["N", 0.6667, 0.1667, 0.3646], ["N", 0.8333, 0.5, 0.3646], ["N", 0.0, 0.8333, 0.3646], ["N", 1.0, 0.3333, 0.3646], ["H", 0.3333, 1.0, 0.3428], ["H", 0.1667, 0.1667, 0.3428], ["H", 0.3333, 0.5, 0.3428], ["H", 0.5, 0.8333, 0.3428], ["H", 0.6667, 0.6667, 0.3428], ["H", 0.6667, 0.1667, 0.3428], ["H", 0.8333, 0.5, 0.3428], ["H", 0.0, 0.8333, 0.3428], ["H", 1.0, 0.3333, 0.3428], ["Ga", 0.0071, 0.5014, 0.0019], ["Ga", 0.1622, 0.8256, 0.9955], ["Ga", 1.0, 0.9961, 0.0003], ["Ga", 0.1706, 0.3294, 0.0028], ["Ga", 0.3365, 0.6635, 0.0047], ["Ga", 0.3352, 0.1647, 0.9998], ["Ga", 0.5039, 0.498, 0.9976], ["Ga", 0.6704, 0.8356, 0.9995], ["Ga", 0.4998, 0.9898, 0.9977], ["Ga", 0.6783, 0.3297, 0.0004], ["Ga", 0.8272, 0.6589, 0.9991], ["Ga", 0.8273, 0.1715, 0.0021], ["N", 0.1676, 0.6677, 0.0146], ["N", 0.3314, 0.993, 0.0106], ["N", 0.1675, 0.1628, 0.0146], ["N", 0.337, 0.4938, 0.0154], ["N", 0.5032, 0.8308, 0.0147], ["N", 0.5094, 0.3324, 0.0123], ["N", 0.6651, 0.6661, 0.0132], ["N", 0.837, 0.0063, 0.0133], ["N", 0.6573, 0.1563, 0.0154], ["N", 0.8396, 0.4988, 0.014], ["N", 0.9969, 0.8252, 0.0125], ["N", 0.0026, 0.3315, 0.0137], ["Ga", 0.1662, 0.668, 0.0559], ["Ga", 0.3329, 0.9981, 0.0539], ["Ga", 0.1667, 0.1657, 0.0559], ["Ga", 0.3348, 0.4991, 0.0563], ["Ga", 0.5016, 0.8344, 0.0558], ["Ga", 0.5015, 0.3338, 0.0546], ["Ga", 0.6657, 0.6664, 0.0549], ["Ga", 0.8339, 0.0006, 0.0554], ["Ga", 0.6643, 0.1648, 0.0563], ["Ga", 0.8339, 0.5004, 0.0557], ["Ga", 0.9998, 0.8313, 0.0546], ["Ga", 0.0004, 0.3331, 0.0562], ["N", 0.0, 0.5, 0.0693], ["N", 0.1667, 0.8333, 0.0693], ["N", 0.0, 0.0, 0.0693], ["N", 0.1667, 0.3333, 0.0693], ["N", 0.3333, 0.6667, 0.0693], ["N", 0.3333, 0.1667, 0.0693], ["N", 0.5, 0.5, 0.0693], ["N", 0.6667, 0.8333, 0.0693], ["N", 0.5, 0.0, 0.0693], ["N", 0.6667, 0.3333, 0.0693], ["N", 0.8333, 0.6667, 0.0693], ["N", 0.8333, 0.1667, 0.0693], ["Ga", 0.0, 0.5, 0.1112], ["Ga", 0.1667, 0.8333, 0.1112], ["Ga", 0.0, 0.0, 0.1112], ["Ga", 0.1667, 0.3333, 0.1112], ["Ga", 0.3333, 0.6667, 0.1112], ["Ga", 0.3333, 0.1667, 0.1112], ["Ga", 0.5, 0.5, 0.1112], ["Ga", 0.6667, 0.8333, 0.1112], ["Ga", 0.5, 0.0, 0.1112], ["Ga", 0.6667, 0.3333, 0.1112], ["Ga", 0.8333, 0.6667, 0.1112], ["Ga", 0.8333, 0.1667, 0.1112], ["N", 0.1667, 0.6667, 0.1249], ["N", 0.3333, 1.0, 0.1249], ["N", 0.1667, 0.1667, 0.1249], ["N", 0.3333, 0.5, 0.1249], ["N", 0.5, 0.8333, 0.1249], ["N", 0.5, 0.3333, 0.1249], ["N", 0.6667, 0.6667, 0.1249], ["N", 0.8333, 1.0, 0.1249], ["N", 0.6667, 0.1667, 0.1249], ["N", 0.8333, 0.5, 0.1249], ["N", 0.0, 0.8333, 0.1249], ["N", 1.0, 0.3333, 0.1249], ["Ga", 0.1667, 0.6667, 0.1668], ["Ga", 0.3333, 1.0, 0.1668], ["Ga", 0.1667, 0.1667, 0.1668], ["Ga", 0.3333, 0.5, 0.1668], ["Ga", 0.5, 0.8333, 0.1668], ["Ga", 0.5, 0.3333, 0.1668], ["Ga", 0.6667, 0.6667, 0.1668], ["Ga", 0.8333, 1.0, 0.1668], ["Ga", 0.6667, 0.1667, 0.1668], ["Ga", 0.8333, 0.5, 0.1668], ["Ga", 0.0, 0.8333, 0.1668], ["Ga", 1.0, 0.3333, 0.1668], ["N", 0.0, 0.5, 0.1805], ["N", 0.1667, 0.8333, 0.1805], ["N", 0.0, 0.0, 0.1805], ["N", 0.1667, 0.3333, 0.1805], ["N", 0.3333, 0.6667, 0.1805], ["N", 0.3333, 0.1667, 0.1805], ["N", 0.5, 0.5, 0.1805], ["N", 0.6667, 0.8333, 0.1805], ["N", 0.5, 0.0, 0.1805], ["N", 0.6667, 0.3333, 0.1805], ["N", 0.8333, 0.6667, 0.1805], ["N", 0.8333, 0.1667, 0.1805], ["Ga", 0.0, 0.5, 0.2224], ["Ga", 0.1667, 0.8333, 0.2224], ["Ga", 0.0, 0.0, 0.2224], ["Ga", 0.1667, 0.3333, 0.2224], ["Ga", 0.3333, 0.6667, 0.2224], ["Ga", 0.3333, 0.1667, 0.2224], ["Ga", 0.5, 0.5, 0.2224], ["Ga", 0.6667, 0.8333, 0.2224], ["Ga", 0.5, 0.0, 0.2224], ["Ga", 0.6667, 0.3333, 0.2224], ["Ga", 0.8333, 0.6667, 0.2224], ["Ga", 0.8333, 0.1667, 0.2224], ["N", 0.1667, 0.6667, 0.2361], ["N", 0.3333, 1.0, 0.2361], ["N", 0.1667, 0.1667, 0.2361], ["N", 0.3333, 0.5, 0.2361], ["N", 0.5, 0.8333, 0.2361], ["N", 0.5, 0.3333, 0.2361], ["N", 0.6667, 0.6667, 0.2361], ["N", 0.8333, 1.0, 0.2361], ["N", 0.6667, 0.1667, 0.2361], ["N", 0.8333, 0.5, 0.2361], ["N", 0.0, 0.8333, 0.2361], ["N", 1.0, 0.3333, 0.2361], ["H", 0.3333, 1.0, 0.258], ["H", 0.1667, 0.1667, 0.258], ["H", 0.3333, 0.5, 0.258], ["H", 0.5, 0.8333, 0.258], ["H", 0.6667, 0.6667, 0.258], ["H", 0.6667, 0.1667, 0.258], ["H", 0.8333, 0.5, 0.258], ["H", 0.0, 0.8333, 0.258], ["H", 1.0, 0.3333, 0.258], ["Si", 0.8938, 0.455, 0.7857], ["O", 0.8247, 0.2882, 0.7872], ["Ge", 0.9984, 0.9334, 0.9285], ["O", 0.0074, 0.2671, 0.8242], ["O", 0.9216, 0.8864, 0.6884], ["Si", 0.4201, 0.8794, 0.6544], ["O", 0.7379, 0.9751, 0.6701], ["Si", 0.8245, 0.5717, 0.8361], ["O", 0.8886, 0.7023, 0.7275], ["O", 0.3266, 0.8255, 0.9111], ["O", 0.7034, 0.0221, 0.9162], ["Si", 0.0896, 0.3008, 0.6984], ["O", 0.3044, 0.68, 0.7952], ["O", 0.1487, 0.9477, 0.9121], ["O", 0.7459, 0.0976, 0.8255], ["Si", 0.056, 0.5765, 0.8673], ["O", 0.6289, 0.7177, 0.868], ["O", 0.1672, 0.7005, 0.6881], ["O", 0.1619, 0.3108, 0.6354], ["O", 0.9786, 0.9271, 0.7965], ["O", 0.9531, 0.0442, 0.9114], ["O", 0.6475, 0.7029, 0.6809], ["Si", 0.4512, 0.0265, 0.7604], ["O", 0.1741, 0.3545, 0.7284], ["Si", 0.2011, 0.5074, 0.9501], ["O", 0.142, 0.9067, 0.7112], ["O", 0.8949, 0.098, 0.7793], ["O", 0.8057, 0.5119, 0.8036], ["Si", 0.0369, 0.2908, 0.8583], ["O", 0.1489, 0.204, 0.6842], ["Si", 0.8466, 0.5388, 0.7263], ["Si", 0.4225, 0.636, 0.7897], ["Si", 0.3578, 0.1277, 0.838], ["O", 0.5827, 0.2669, 0.637], ["O", 0.0961, 0.8513, 0.6556], ["O", 0.9743, 0.9687, 0.7416], ["Si", 0.7847, 0.5893, 0.9306], ["O", 0.4613, 0.4671, 0.9593], ["O", 0.0195, 0.0295, 0.64], ["Si", 0.3136, 0.3069, 0.8805], ["O", 0.5585, 0.1739, 0.7451], ["O", 0.4195, 0.8951, 0.7404], ["O", 0.8361, 0.471, 0.9267], ["O", 0.0806, 0.4451, 0.8694], ["Ge", 0.7986, 0.1557, 0.6724], ["Si", 0.5018, 0.7189, 0.8504], ["O", 0.158, 0.1752, 0.775], ["O", 0.3116, 0.6396, 0.967], ["O", 0.5488, 0.9992, 0.6369], ["O", 0.4867, 0.2407, 0.6958], ["O", 0.3188, 0.1901, 0.9621], ["O", 0.1209, 0.4387, 0.6802], ["O", 0.4398, 0.4623, 0.8744], ["O", 0.7015, 0.2337, 0.6825], ["O", 0.5382, 0.7665, 0.7707], ["Ge", 0.5677, 0.0203, 0.8239], ["O", 0.3005, 0.7768, 0.6308], ["O", 0.5284, 0.9724, 0.9597], ["O", 0.204, 0.9903, 0.835], ["O", 0.3526, 0.9495, 0.6748], ["Si", 0.6066, 0.5639, 0.876], ["O", 0.7846, 0.2921, 0.9703], ["O", 0.6534, 0.4685, 0.6723], ["Ge", 0.3504, 0.4815, 0.7322], ["O", 0.5244, 0.8663, 0.8404], ["Si", 0.0017, 0.0422, 0.7728], ["Si", 0.3292, 0.3259, 0.948], ["O", 0.3894, 0.2335, 0.8106], ["O", 0.0251, 0.9941, 0.9628], ["O", 0.9261, 0.7408, 0.8377], ["Si", 0.191, 0.8544, 0.6836], ["O", 0.4163, 0.3047, 0.747], ["O", 0.4846, 0.095, 0.8418], ["O", 0.9167, 0.2676, 0.9259], ["O", 0.3599, 0.2009, 0.8679], ["O", 0.8995, 0.5013, 0.6972], ["O", 0.3761, 0.4955, 0.7705], ["O", 0.9213, 0.2055, 0.7006], ["O", 0.1284, 0.7777, 0.7948], ["O", 0.8967, 0.5055, 0.8558], ["O", 0.481, 0.5178, 0.6428], ["O", 0.6789, 0.44, 0.73], ["O", 0.1941, 0.3565, 0.9602], ["Si", 0.3651, 0.7029, 0.906], ["O", 0.3104, 0.0333, 0.7675], ["Si", 0.9808, 0.8647, 0.7187], ["O", 0.5211, 0.0069, 0.7886], ["O", 0.2915, 0.1606, 0.6404], ["Si", 0.8709, 0.1887, 0.8036], ["Ge", 0.0631, 0.8611, 0.8164], ["O", 0.4717, 0.7885, 0.672], ["Si", 0.4877, 0.795, 0.7398], ["O", 0.6752, 0.5227, 0.8501], ["Ge", 0.1638, 0.8011, 0.9205], ["Si", 0.8837, 0.3737, 0.9429], ["Si", 0.5364, 0.2903, 0.7285], ["Si", 0.9592, 0.8726, 0.656], ["O", 0.6615, 0.5459, 0.9071], ["O", 0.2432, 0.5459, 0.9174], ["O", 0.8932, 0.7515, 0.9231], ["O", 0.4423, 0.4705, 0.7016], ["Si", 0.6076, 0.3008, 0.6706], ["O", 0.75, 0.5779, 0.9644], ["O", 0.8376, 0.7603, 0.6362], ["O", 0.0681, 0.6554, 0.8972], ["O", 0.369, 0.6475, 0.7267], ["O", 0.9942, 0.542, 0.64], ["O", 0.6248, 0.8662, 0.7196], ["Si", 0.6063, 0.9079, 0.9407], ["Ge", 0.3217, 0.1937, 0.7759], ["Si", 0.5513, 0.5366, 0.6742], ["O", 0.2955, 0.2968, 0.9148], ["O", 0.5107, 0.7637, 0.9229], ["Si", 0.6239, 0.8334, 0.6859], ["O", 0.8959, 0.1776, 0.8748], ["O", 0.3744, 0.6686, 0.873], ["Si", 0.1652, 0.6651, 0.8086], ["O", 0.7015, 0.8724, 0.9616], ["O", 0.9174, 0.5082, 0.7533], ["O", 0.1274, 0.7704, 0.9575], ["O", 0.1636, 0.6844, 0.8432], ["O", 0.1684, 0.2706, 0.8656], ["Ge", 0.0417, 0.5384, 0.6751], ["O", 0.0438, 0.5111, 0.8005], ["Si", 0.168, 0.1863, 0.6507], ["O", 0.4727, 0.6228, 0.8216], ["O", 0.8685, 0.2196, 0.6392], ["O", 0.0403, 0.4772, 0.9593], ["Si", 0.8639, 0.122, 0.9072]]}, "definitions": "The barrier for holes is the channel's valence edge less the insulator's, and that for electrons is the insulator's conduction edge less the channel's. By our own rule, the glass's valence edge passes over one filled level for every 20 anions, which in oxides usually puts it 0.2 to 0.7 eV under the highest, and with nitrogen can put it further. Its conduction edge passes over up to as many empty levels that are spread over fewer than ten atoms.", "run_times": ["r²SCAN and HSE06 on the channel's crystal (4 atoms): 11 s on 16 vCPUs (Intel Xeon).", "melt, quench and vibrations of the glass with PET-MAD, 6 runs (120 atoms): 2,476 to 2,564 s each on 4 vCPUs (AMD EPYC).", "r²SCAN relaxation of the glass in the DFT code, 5 runs (120 atoms): 98 to 581 s each on 16 vCPUs (AMD EPYC, Intel Xeon).", "levels of the glass in the DFT code, once with HSE06 and twice with dielectric-dependent PBE0, 5 runs (120 atoms): 268 to 457 s each on 16 vCPUs (AMD EPYC, Intel Xeon).", "r²SCAN relaxation of the glass in the DFT code, with no result: 325 s on 16 vCPUs (AMD EPYC).", "melt and quench of the insulator on the channel with PET-MAD, 10 runs (297 atoms): 1,249 to 1,980 s each on 16 vCPUs (AMD EPYC).", "r²SCAN relaxation of the stack in the DFT code, 10 runs (387 atoms): 276 to 650 s each on 16 vCPUs (AMD EPYC, Intel Xeon)."]}